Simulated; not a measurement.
{"formula": "NiScF5", "space_group": "C2/c", "property": "lattice thermal conductivity", "of": {"temperature_K": 600}, "method": {"name": "the phonons' Boltzmann equation with three-phonon, four-phonon and isotope scattering but none by spins, and wave-like tunnelling between branches, on forces from r²SCAN+U", "program": "The DFT code, phono3py 4.13 and FourPhonon 1.3, with our own scripts for the force constants", "known_error": "In our tests near 300 K, some in PBEsol, crystals that were too anharmonic for this method or had imaginary modes came out at 0.3 to 4 times the measured value."}, "notes": ["The crystal is taken as perfectly ordered, and any mixing of its elements on one kind of site, as in a solid solution, would usually lower the conductivity, and greatly if their masses differ widely.", "The forces are those of the antiferromagnetic state that was calculated, at 0 K. Heat that the spins carry is left out, and so is their scattering of phonons. That scattering would lower the lattice's part, above all where the spins are disordered. In our test at 300 K, MnF₂, MnO and MnTe, and NiO and Fe₂O₃ with a U, came out at 0.7 to 1.4 times their measured conductivities, but Cr₂O₃ at 3.4 times.", "An element's sites are numbered in the order in which the structure lists them.", "Wavevectors q are in the reciprocal axes of the conventional cell.", "The remaining notes are on the crystal's structure and ground state.", "In our tests on five chlorides and bromides, the gap in r²SCAN with a U was up to 1.5 eV too narrow. We have tested no fluoride, whose gap may be several eV too narrow.", "r²SCAN+U can choose the wrong magnetic order, or give one to a crystal that really has none."], "caution": "Some of these results are doubtful; see the notes after them.", "structure": {"cell": {"a": 8.583, "b": 6.365, "c": 7.179, "beta": 114.25}, "sites": [["Ni", "4a", 0, 0, 0], ["Sc", "4e", 0, 0.4524, 0.25], ["F", "4e", 0, 0.1243, 0.25], ["F", "8f", 0.0123, 0.3158, 0.9576], ["F", "8f", 0.2501, 0.4647, 0.3671]], "relaxed_in": "r²SCAN+U (U = 2.4 eV on Ni)", "starting_structure": "a calculated one from the Alexandria database"}, "values": {"conductivity_W_per_m_K": null}, "ground_state": {"method": "r²SCAN+U", "program": "dft", "energy_above_hull_meV_per_atom": 44, "magnetic_order": "antiferromagnetic"}, "notes_on_the_results": {"notes": ["The conductivity isn't settled, since at 600 K the calculated widths of its phonons are on average 10.8% of their frequencies, and we trust this perturbation theory only up to 8%. The fitted force constants give no imaginary phonon.", "The solution itself came to 2.29 W/(m K), as a mean over directions. That and the figures below may be far off, and count as no values. In our tests, crystals that were too anharmonic mostly came out at 0.4 to 0.9 times their measured conductivities, but CuI at 4 times. The force constants were fitted to the forces in 100 randomly displaced supercells, with Born charges found by perturbation theory with PBEsol+U, on the crystal as relaxed in that, with a U of 6.2 eV on Ni.", "By direction, the solution came to 3.05 W/(m K) along a, 1.77 along b and 1.77 along c, and its principal values are 1.77, 1.77 and 3.33. The lowest lies 1° from c.", "The heat capacity is 3.09 MJ/(m³ K). In displacements as large as classical thermal motion's, the cubic forces are 27% of the harmonic ones. The strongest bonds set that figure, which says little of a loosely held atom. Over all the modes, most of which carry little heat, the phonons' widths are on average 10.8% of their frequencies. Four-phonon collisions make 27% of the scattering of those that carry the heat.", "Half of the heat is carried by phonons below 85 cm⁻¹, and nine tenths below 334, in a spectrum that reaches 706. Half is carried by free paths of over 2.4 nm, in modes that hold 1.8% of the heat capacity. Half is carried by phonons that are faster than 3.2 km/s, and half by those that live longer than 0.68 ps. These medians follow whichever modes still carry the heat, so more scattering can raise them.", "By frequency, in steps of 50 cm⁻¹ from zero, the shares of the heat are 27, 31, 12, 7, 6, 4, 5, 2, 1 and 1%, with 4% above 500. By branch, counted from the lowest at each wavevector, the first 6 carry 20, 23, 12, 4, 5 and 2%, and the other 36 together 35%.", "These are the 8 modes with the largest shares of the heat on this mesh of 630 wavevectors, each with its number of equivalent wavevectors, its frequency, speed and lifetime, and their joint share: branch 2 at q = (0, 1/9, 1/7), ×4, 35 cm⁻¹, 6.8 km/s, 4.5 ps, 3.6%; branch 2 at q = (0, 0, 1/7), ×2, 32 cm⁻¹, 7.2 km/s, 6.1 ps, 3.3%; branch 2 at q = (1/5, 1/9, 0), ×4, 46 cm⁻¹, 5.9 km/s, 2.9 ps, 1.9%; branch 3 at q = (0, 1/9, 0), ×2, 42 cm⁻¹, 7.1 km/s, 4.5 ps, 1.8%; branch 2 at q = (1/5, 1/9, −1/7), ×4, 51 cm⁻¹, 6.4 km/s, 2.2 ps, 1.7%; branch 1 at q = (1/5, 1/9, −2/7), ×4, 41 cm⁻¹, 4.7 km/s, 4.7 ps, 1.5%; branch 2 at q = (1/5, 2/9, −1/7), ×4, 58 cm⁻¹, 6.4 km/s, 2.0 ps, 1.2%; branch 1 at q = (0, 1/9, 0), ×2, 15 cm⁻¹, 2.6 km/s, 22 ps, 1.2%. The modes nearest Γ also stand for the longer waves that the mesh misses, so their shares, and those of the lowest frequencies, depend on the mesh. The four-phonon rates are sampled at random, so the lifetime and share of a mode that is scattered mostly that way can be far off.", "It would be 24% higher without four-phonon scattering, the same with one isotope of each element, and 1% lower by relaxation times, which treat every collision as resisting the flow. Tunnelling between modes gives 43% of it, or 0.98 W/(m K), which is left out of the shares of the heat above. Our own correction for the longest sound waves, which phono3py's mesh samples poorly, gives 6% of the conductivity. In grains of 100 nm, whose walls scatter every phonon, it is 2.18 W/(m K), or 95% as much. That includes 0.98 W/(m K) of tunnelling, which was calculated again with the walls' scattering added to the modes' widths. Of the heat in those grains, tunnelling aside, half is carried below 92 cm⁻¹ and nine tenths below 340, and the lowest three branches carry 51%. With tunnelling, the conductivity within such a grain is 2.89 W/(m K) along a, 1.69 along b and 1.72 along c. Tunnelling isn't calculated again for the mean values without four-phonon scattering and with one isotope of each element, but is held at 0.98 W/(m K).", "By the fitted force constants, the lowest optical mode at Γ is 56 cm⁻¹, with 100% of its kinetic energy on F (55% on F3 and 34% on F2); and the lowest mode of the waves that double the cell, at q = (1/2, 1/2, 0), is 40 cm⁻¹, with 100% of its kinetic energy on F (53% on F3 and 26% on F1). A mode can be low because its atoms are heavy, so these shares needn't show which atom is held most loosely.", "At 600 K its phonons are strongly damped. Heat then also shifts their frequencies, which is left out, and can change the value by a third or more.", "A separate calculation of its harmonic spectrum, by frozen waves, found no imaginary mode at its own wavevectors."]}, "run_times": {"this_property": ["Drawing of randomly displaced supercells: 2 s on 4 vCPUs (AMD EPYC).", "r²SCAN+U single point, 100 runs (spin-polarised): from 10 s (56 atoms, 4 k-points) to 91 s (70 atoms, 2×2×2 k-mesh) on 16 vCPUs, summing to 55 min.", "r²SCAN+U single point, 4 runs (42 atoms, 4 k-points, spin-polarised): 28 to 32 s each on 4 vCPUs (Intel Xeon), summing to 2.0 min.", "PBEsol+U single point (14 atoms, 60 k-points, spin-polarised): 18 s on 4 vCPUs (Intel Xeon).", "PBEsol+U single point (14 atoms, 245 k-points, spin-polarised): 18 s on 16 vCPUs (Intel Xeon).", "PBEsol+U relaxation (14 atoms, 60 k-points, spin-polarised, 5 steps): 12 s on 16 vCPUs (Intel Xeon).", "PBEsol+U single point with band energies, 2 runs (14 atoms, 245 k-points, spin-polarised): 10 s (bands at 69 k-points) and 38 s (bands at 186 k-points) on 16 vCPUs.", "PBEsol+U DFPT permittivity and Born charges with their ground state (14 atoms, 60 k-points, further k-points of its own for the field's response, spin-polarised): 73 s on 16 vCPUs (Intel Xeon).", "phono3py and FourPhonon, phonon Boltzmann transport with three-phonon scattering and randomly sampled four-phonon processes, after a fit of force constants to given forces (14 atoms, 630 three-phonon q-points): 6.5 min on 16 vCPUs (AMD EPYC).", "Together these used 17 vCPU-hours."]}}